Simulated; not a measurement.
{"formula": "YNb0.35Ta0.65O4", "space_group": "C2/c", "property": "random alloy", "of": {"alloy": "YNb1-xTaxO4", "x": 0.65}, "method": {"name": "r²SCAN on a special quasirandom cell of 120 atoms, at 0 K and without the entropy of mixing; the gap is HSE06's without spin–orbit coupling, self-consistent on one k-point, plus what a dense mesh adds in the end members, and with degenerate band edges averaged", "program": "The DFT code, and icet 4.0 for the arrangement", "known_error": "In our tests on 35 oxides of early transition metals to which it gave over 4 eV, HSE06's gap was always wider than the measured one, mostly an edge of absorption, by 1.0 eV on average; in 15 alloys, mostly of tetrahedral semiconductors, its bowing was 0.2 eV off on average."}, "notes": ["A point with no name holds a band edge of an end member, and in the alloy may lie on a valley's slope.", "In our tests two codes' mixing energies differed by up to 1.3 meV per atom, which here would be 0.03 eV in the interaction parameter.", "The distances are means over each shared site's 4 nearest atoms.", "Our list of phases has no other structure of this formula, so none was compared.", "Coordinates of k are in the reciprocal axes of the conventional cell."], "structure": {"cell": {"a": 7.015, "b": 10.972, "c": 5.069, "beta": 130.97}, "sites": [["Y", "4e", 0, 0.1304, 0.25], [{"Nb": 0.35, "Ta": 0.65}, "4e", 0, 0.6036, 0.25], ["O", "8f", 0.1581, 0.2901, 0.6608], ["O", "8f", 0.244, 0.4683, 0.2089]], "relaxed_in": "r²SCAN", "starting_structure": "one between the relaxed YNbO4 and YTaO4, both begun in the structure of YNbO4, which is a measured one from the Crystallography Open Database"}, "values": {"band_gap_eV": 5.35, "band_gap_with_spin_orbit_eV": 5.34, "gap_type": "indirect", "valence_top_at": "Γ", "conduction_bottom_at": "near k = (0.11, 0.01, 0.38)", "least_direct_gap_eV": 5.62, "gaps_to_the_conduction_edge_at_other_points_eV": {"near k = (0.01, 0.11, 0.35)": 5.42, "near k = (0, 0.85, 0)": 5.49, "near k = (0.77, 0, −0.37)": 5.52, "near k = (0.21, 1, −0.29)": 5.57}, "bowing_at_this_x_eV": 1.06, "end_members_gaps_in_this_structure_eV": {"YNbO4": 5.24, "YTaO4": 5.77}, "mixing_energy_meV_per_atom": 0.3, "interaction_parameter_eV_per_shared_site": 0.007, "formation_energy_eV_per_atom": -3.525, "density_g_per_cm3": 6.83, "volume_Å3_per_atom": 12.27, "volume_above_vegards_law_percent": 0.0, "mean_nearest_neighbour_distances_Å": {"Nb–O": 1.89, "Ta–O": 1.9}}, "ground_state": {"method": "r²SCAN", "program": "dft", "energy_above_hull_meV_per_atom": 3}, "notes_on_the_results": {"notes": ["The structure is the supercell's average, in YNbO4's symmetry, and the atoms lie up to 0.05 Å from its sites. A learned potential took the relaxation's first steps, and DFT finished it.", "The formation energy is relative to hcp Y (ferromagnetic in r²SCAN, unlike the real metal; the moments lower it by about 40 meV per atom), bcc Nb, bcc Ta and O₂ molecules."]}, "run_times": {"this_property": ["The learned potential PET-MAD, first guess at the structure, which DFT may not use, 2 runs (12 atoms): 12 to 15 s each on 4 vCPUs (AMD EPYC).", "r²SCAN single point, 6 runs (12 atoms): from 10 s to 17 s (both of those: 75 k-points, spin-polarised) on 4 vCPUs, summing to 79 s.", "r²SCAN relaxation, 2 runs (12 atoms, 75 k-points): 10 s (6 steps) and 12 s (5 steps) on 4 vCPUs (AMD EPYC).", "r²SCAN relaxation (120 atoms, 2×2×2 k-mesh, 5 steps): 86 s on 16 vCPUs (AMD EPYC).", "r²SCAN single point with band energies, 7 runs (12 atoms): from 4 s to 10 s (both of those: 75 k-points, bands at 27 k-points) on 4 vCPUs (AMD EPYC), summing to 52 s.", "r²SCAN single point with band energies, 2 runs: 6 s (12 atoms, 75 k-points, bands at 110 k-points) and 54 s (120 atoms, 1 k-point, bands at 10 k-points) on 16 vCPUs (AMD EPYC).", "The learned potential PET-MAD, relaxations of the shaken end members, with the choice of their supercell (120 atoms): 63 s on 4 vCPUs (AMD EPYC).", "HSE06 single point with band energies, 4 runs (12 atoms, bands at 6 k-points): from 14 s (45 k-points) to 19 s (10 k-points) on 16 vCPUs (AMD EPYC), summing to 66 s.", "icet and the learned potential PET-MAD, search for a special quasirandom structure, and its relaxation to start DFT from (120 atoms): 44 s on 4 vCPUs (AMD EPYC).", "r²SCAN+SOC single point with band energies, 2 runs (12 atoms, 10 k-points, bands at 6 k-points): 12 to 13 s each on 4 vCPUs (AMD EPYC).", "HSE06 single point with unfolded bands (120 atoms, 1 k-point, bands at 6 k-points): 35 min on 16 vCPUs (AMD EPYC).", "Together these used 11 vCPU-hours.", "Its runs, timed or not, include those on its pure end members."]}}